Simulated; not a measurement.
{"formula": "Rb2MnZr2Se6", "space_group": "C2/m", "property": "effective masses", "method": {"name": "r²SCAN+rVV10 without spin–orbit coupling or phonons, as the bare bands' conductivity masses, averaged over each edge's carriers at 300 K", "program": "The DFT code and BoltzTraP2 26.3.1", "known_error": "We have no test on magnets, whose masses depend strongly on the functional."}, "notes": ["A carrier's mass is the harmonic mean over directions.", "The distance to the next band is the least at one k-point, among the states within 0.1 eV of the edge.", "The masses are averaged over magnetic domains.", "The moments are held in their order, which a real crystal may have lost at 300 K. Another order, even of nearly the same energy, can halve or double a heavy mass.", "The remaining notes are on the crystal's structure and ground state.", "Without a U, the gap in r²SCAN+rVV10 of a compound with moments on an open d shell can be several times too narrow.", "r²SCAN+rVV10 can choose the wrong magnetic order, or give one to a crystal that really has none."], "caution": "Some of these results are doubtful; see the notes after them.", "values": {"electron_mass_mₑ": 1.1, "electron_masses_by_direction_mₑ": {"along a": 0.66, "along b": 0.99, "normal to the ab plane": 3.1}, "electron_density_of_states_mass_mₑ": 2.3, "effective_density_of_conduction_states_at_300_K_per_cm3": 8.5e+19, "distance_to_the_next_conduction_band_of_its_spin_eV": 0.0, "hole_mass_mₑ": 2.8, "hole_masses_by_direction_mₑ": {"along b": 1.7, "along a": 2.3, "normal to the ab plane": 26}, "hole_density_of_states_mass_mₑ": 6.6, "effective_density_of_valence_states_at_300_K_per_cm3": 4.3e+20, "distance_to_the_next_valence_band_of_its_spin_eV": 0.04}, "structure": {"cell": {"a": 6.749, "b": 11.661, "c": 8.356, "beta": 105.34}, "sites": [["Rb", "4g", 0, 0.1653, 0], ["Mn", "2c", 0, 0, 0.5], ["Zr", "4h", 0, 0.3329, 0.5], ["Se", "4i", 0.2787, 0, 0.3113], ["Se", "8j", 0.2308, 0.1673, 0.6876]], "relaxed_in": "r²SCAN+rVV10", "starting_structure": "a calculated one from the Alexandria database"}, "ground_state": {"method": "r²SCAN+rVV10", "program": "dft", "energy_above_hull_meV_per_atom": 0, "magnetic_order": "antiferromagnetic"}, "notes_on_the_results": {"notes": ["HSE06 puts a band edge in another valley, so the masses may differ from these.", "The magnetic cell is twice as large as the crystal's primitive cell. That folds the bands, so the next band can be the same one, brought from another wavevector."]}, "run_times": {"this_property": ["r²SCAN+rVV10 single point with band energies, 5 runs (22 atoms, 72 k-points, spin-polarised): from 36 s (bands at 46 k-points) to 5.3 min (bands at 320 k-points) on 16 vCPUs, summing to 14 min.", "BoltzTraP2, band interpolation and Boltzmann transport (22 atoms, 18 bands, 576 irreducible k-points): 8 s on 4 vCPUs (AMD EPYC).", "Together these used 3.8 vCPU-hours."]}}